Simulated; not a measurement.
{"material": "Zr₂Rh on ZnSe(001)", "family": "metallic compounds on III–V and II–VI semiconductors", "design": {"semiconductor": "ZnSe", "face": "(001)", "contact": "Zr2Rh"}, "name": "Zr₂Rh on ZnSe(001)", "semiconductor": "ZnSe", "semiconductor_face": "(001)", "contact": "Zr2Rh", "contact_structure": "relaxed from COD 1524522", "contact_space_group": "I4/mcm", "spin": "none, so any magnetic order is left out", "terminating_element": null, "segregated_element": null, "method": "Periodic cells of alternating semiconductor and contact, each with two interfaces and its own orientation of the contact, which takes the strain. The learned potential PET-MAD chose each cell's endings and arrangement. Our DFT code then relaxed all but the semiconductor's middle in r²SCAN (PAW, 480 eV). A barrier joins r²SCAN's Fermi level to the bulk's HSE06 band edges through the electrostatic potential in that middle, with spin–orbit coupling in the valence edge. It and the interface energy are means of the cell's two interfaces. The interface energy is against the bulk semiconductor and the strained contact, whose strain energy is the learned potential's, at the chemical potentials given, which are in the middle of any range that is left free, and against the pure element for any added atoms. That with no reservoir has each cell at the potentials that favour it least, of those that the two crystals allow. A relaxation has settled once its forces are under 0.12 eV/Å and the next step promises under 0.03 eV, or once they are under 0.35 eV/Å and two steps have gained under 0.03 eV.", "check_against_measurements": {"summary": "This method failed its comparison with measurements on such contacts. Against 47 published barriers of cleanly laid contacts on III–V crystals, nearly all pure metals and two on an antimony-covered face, it was 0.30 eV off (root mean square), and 0.19 eV too low on average. The difference between two contacts on one crystal was 0.22 eV off, which is worse than the 0.17 eV of predicting none, though the difference between two semiconductors under one metal did beat that. These compounds, the ordered alloys and interface energies are unchecked. So these values are this method's, and aren't known to be a real contact's.", "properties": {}}, "notes": ["every interface is clean and at 0 K; the search lets the outer 3 to 4 Å of each crystal mix, which for a reactive metal can take up most or all of the contact, as that may be only 11 Å thick", "the search is short and can miss the lowest arrangement, and the barriers have no image lowering or band bending", "the k-mesh is shifted to leave out the zone's centre, so states at a band's very edge aren't sampled; a negative barrier means that the Fermi level lies in the band, and its size is rough", "VASP supplied the band edges' small steps from the k-mesh to the true extrema, and the spin–orbit shift", "the comparison with measurements above has no II–VI crystal; in a separate one, electron barriers on ZnS, ZnTe and CdTe were nearly 0.4 eV too low"], "caution": "Some of these results are doubtful; see the notes after them.", "electron_barrier_eV": 1.04, "hole_barrier_eV": 1.25, "hse06_band_gap_eV": 2.29, "interface_energy_J_per_m2": -0.25, "interface_energy_with_no_reservoir_J_per_m2": 0.75, "values_are": "means over the cells", "cells_without_a_result": 0, "barrier_standard_error_eV": 0.19, "barrier_standard_error_is": "from these cells' scatter", "chemical_potentials_against_the_elements_eV": {"Zn": -0.85, "Se": -0.85, "Zr": -0.44, "Rh": -0.89}, "cells": [{"contact_face": "(110)", "contact_strains_percent": [2.9, 0.1], "area_angstrom2": 80.3, "formula": "Rh18Se45Zn36Zr44", "electron_barrier_eV": 1.36, "hole_barrier_eV": 0.93, "interface_energy_J_per_m2": -0.26, "rough_electron_barriers_at_the_semiconductors_upper_and_lower_faces_from_the_field_in_its_middle_eV": [1.82, 0.91], "k_mesh": [6, 2, 1], "largest_force_eV_per_angstrom": 0.118, "relaxation_settled": true, "thickest_mixed_layer_angstrom": 1.0, "contact_atoms": 62, "contact_atoms_over_3.6_angstrom_from_the_semiconductors": 43, "structure_from_the_learned_potential": {"lattice_angstrom": [[4.007, 4.007, 0.0], [-12.022, 8.015, 0.0], [4.45, -4.29, 39.412]], "species": ["Zr", "Zr", "Zr", "Zr", "Zr", "Zr", "Zr", "Zr", "Zr", "Se", "Se", "Zr", "Se", "Se", "Zr", "Se", "Zn", "Zn", "Zn", "Se", "Se", "Se", "Se", "Se", "Zn", "Zn", "Zn", "Zn", "Zn", "Se", "Se", "Se", "Se", "Se", "Zn", "Zn", "Zn", "Zn", "Zn", "Se", "Se", "Se", "Se", "Se", "Zn", "Zn", "Zn", "Zn", "Zn", "Se", "Se", "Se", "Se", "Se", "Zn", "Zn", "Zn", "Zn", "Zn", "Se", "Se", "Se", "Se", "Se", "Zn", "Zn", "Zn", "Zn", "Zn", "Se", "Se", "Se", "Se", "Se", "Zn", "Zn", "Zn", "Zn", "Zn", "Se", "Se", "Se", "Se", "Se", "Zn", "Zn", "Zn", "Se", "Se", "Se", "Se", "Se", "Zr", "Zr", "Zr", "Zr", "Zr", "Zr", "Zr", "Zr", "Zr", "Rh", "Rh", "Rh", "Rh", "Rh", "Rh", "Zr", "Zr", "Zr", "Zr", "Zr", "Zr", "Zr", "Zr", "Zr", "Zr", "Zr", "Zr", "Rh", "Rh", "Rh", "Rh", "Rh", "Rh", "Zr", "Zr", "Zr", "Zr", "Zr", "Zr", "Zr", "Zr", "Zr", "Zr", "Zr", "Zr", "Rh", "Rh", "Rh", "Rh", "Rh", "Rh"], "cartesian_positions_angstrom": [[-0.469, 3.921, -14.502], [-5.724, 5.311, -14.421], [-7.11, 10.682, -14.224], [-8.074, 7.608, -13.179], [1.572, 1.745, -13.24], [-4.801, 8.428, -13.16], [-2.526, 6.108, -13.229], [-3.372, 3.027, -13.047], [2.546, 4.816, -12.996], [-4.824, 6.029, -11.896], [-8.344, 9.866, -11.572], [-0.69, 3.994, -11.407], [-1.095, 6.58, -11.083], [-8.1, 5.892, -11.04], [-10.283, 7.28, -10.977], [0.178, 1.475, -10.884], [-2.519, 1.922, -10.35], [-6.07, 6.031, -9.49], [-9.894, 10.032, -9.333], [-2.007, 3.903, -8.836], [-5.992, 8.203, -8.565], [1.952, 4.163, -8.48], [-2.046, 7.945, -8.437], [-9.909, 7.894, -8.335], [-4.027, 4.019, -7.169], [-0.166, 3.989, -7.167], [-4.035, 8.019, -7.082], [-0.01, 0.041, -7.018], [-7.782, 7.961, -7.001], [-0.008, 2.043, -5.676], [-8.014, 5.994, -5.621], [-8.025, 10.027, -5.678], [-0.001, 5.992, -5.733], [-3.991, 5.988, -5.688], [-6.011, 10.018, -4.25], [-2.004, 6.011, -4.25], [-6.011, 6.011, -4.25], [2.004, 2.004, -4.25], [-2.004, 2.004, -4.25], [-10.018, 8.014, -2.834], [-2.004, 8.014, -2.834], [-6.011, 8.014, -2.834], [2.004, 4.007, -2.834], [-2.004, 4.007, -2.834], [-4.007, 8.014, -1.417], [0.0, 4.007, -1.417], [-4.007, 4.007, -1.417], [-8.014, 8.014, -1.417], [0.0, 0.0, -1.417], [-8.014, 6.011, 0.0], [0.0, 6.011, 0.0], [-4.007, 6.011, 0.0], [-8.014, 10.018, 0.0], [0.0, 2.004, 0.0], [-2.004, 6.011, 1.417], [2.004, 2.004, 1.417], [-2.004, 2.004, 1.417], [-6.011, 6.011, 1.417], [-6.011, 10.018, 1.417], [-2.004, 8.014, 2.834], [2.004, 4.007, 2.834], [-2.004, 4.007, 2.834], [-6.011, 8.014, 2.834], [-10.018, 8.014, 2.834], [0.0, 4.007, 4.25], [-8.014, 8.014, 4.25], [0.0, 0.0, 4.25], [-4.007, 4.007, 4.25], [-4.007, 8.014, 4.25], [-0.02, 6.012, 5.654], [-7.986, 10.012, 5.661], [-0.007, 2.002, 5.645], [-4.027, 6.01, 5.666], [-8.014, 6.018, 5.662], [-2.02, 1.855, 7.05], [-10.015, 10.015, 7.072], [-2.021, 6.15, 7.076], [-6.028, 6.03, 7.132], [-5.981, 10.022, 7.141], [-1.998, 3.988, 8.36], [-10.212, 8.054, 8.541], [2.182, 3.95, 8.532], [-2.214, 8.06, 8.584], [-5.797, 8.004, 8.584], [-8.008, 8.225, 9.144], [-4.083, 4.011, 9.505], [0.081, 3.871, 9.546], [-0.004, 5.958, 10.943], [-7.754, 10.101, 11.119], [-8.471, 6.137, 11.467], [-4.102, 5.626, 11.637], [0.098, 2.22, 11.633], [-9.118, 8.589, 12.678], [-3.544, 7.939, 12.884], [-6.377, 6.744, 12.889], [3.654, 3.898, 12.911], [-1.65, 5.444, 12.938], [-2.336, 2.176, 12.984], [-6.097, 9.658, 13.74], [-4.627, 4.439, 14.199], [0.687, 3.022, 14.226], [-8.729, 10.274, 14.944], [-10.628, 8.207, 14.921], [0.013, 5.759, 15.03], [-2.007, 3.799, 15.054], [-7.296, 5.148, 15.194], [-5.298, 7.184, 15.206], [-8.006, 7.713, 15.613], [-2.64, 6.481, 15.798], [-1.3, 1.025, 15.798], [-5.689, 5.449, 17.359], [-0.391, 4.118, 17.317], [-7.163, 10.815, 17.21], [-4.89, 8.639, 17.364], [-3.509, 3.24, 17.343], [1.74, 1.908, 17.248], [-2.625, 6.346, 18.874], [-1.316, 1.016, 18.809], [-8.013, 7.701, 18.767], [-5.336, 7.038, 19.576], [0.024, 5.692, 19.616], [-10.649, 8.333, 19.505], [-7.337, 5.033, 19.571], [-1.972, 3.694, 19.619], [-8.65, 10.34, 19.506], [-6.016, 9.711, 20.3], [-4.632, 4.348, 20.34], [0.697, 3.008, 20.282], [-3.772, 7.439, 21.818], [-2.404, 2.112, 21.854], [-9.101, 8.8, 21.785], [-6.926, 6.59, 21.804], [-1.55, 5.257, 21.9], [3.795, 3.913, 21.771], [-4.666, 4.356, 23.406], [0.71, 3.025, 23.366], [-6.019, 9.651, 23.427], [-7.354, 4.927, 24.0], [-1.971, 3.692, 24.122], [-8.651, 10.419, 24.015], [-5.325, 6.985, 24.012], [0.038, 5.698, 24.119], [-10.7, 8.382, 23.966]]}, "structure_relaxed_in_r2scan": {"lattice_angstrom": [[4.007, 4.007, 0.0], [-12.022, 8.015, 0.0], [4.371, -4.323, 39.362]], "species": ["Zr", "Zr", "Zr", "Zr", "Zr", "Zr", "Zr", "Zr", "Zr", "Se", "Se", "Zr", "Se", "Se", "Zr", "Se", "Zn", "Zn", "Zn", "Se", "Se", "Se", "Se", "Se", "Zn", "Zn", "Zn", "Zn", "Zn", "Se", "Se", "Se", "Se", "Se", "Zn", "Zn", "Zn", "Zn", "Zn", "Se", "Se", "Se", "Se", "Se", "Zn", "Zn", "Zn", "Zn", "Zn", "Se", "Se", "Se", "Se", "Se", "Zn", "Zn", "Zn", "Zn", "Zn", "Se", "Se", "Se", "Se", "Se", "Zn", "Zn", "Zn", "Zn", "Zn", "Se", "Se", "Se", "Se", "Se", "Zn", "Zn", "Zn", "Zn", "Zn", "Se", "Se", "Se", "Se", "Se", "Zn", "Zn", "Zn", "Se", "Se", "Se", "Se", "Se", "Zr", "Zr", "Zr", "Zr", "Zr", "Zr", "Zr", "Zr", "Zr", "Rh", "Rh", "Rh", "Rh", "Rh", "Rh", "Zr", "Zr", "Zr", "Zr", "Zr", "Zr", "Zr", "Zr", "Zr", "Zr", "Zr", "Zr", "Rh", "Rh", "Rh", "Rh", "Rh", "Rh", "Zr", "Zr", "Zr", "Zr", "Zr", "Zr", "Zr", "Zr", "Zr", "Zr", "Zr", "Zr", "Rh", "Rh", "Rh", "Rh", "Rh", "Rh"], "cartesian_positions_angstrom": [[-0.408, 3.938, -14.464], [-5.668, 5.369, -14.569], [-7.045, 10.664, -14.274], [-7.989, 7.663, -13.158], [1.63, 1.727, -13.236], [-4.766, 8.447, -13.183], [-2.514, 6.147, -13.255], [-3.314, 3.045, -13.048], [2.572, 4.839, -13.011], [-4.844, 6.004, -11.98], [-8.401, 9.825, -11.46], [-0.629, 3.972, -11.378], [-1.069, 6.543, -11.092], [-8.063, 5.886, -11.049], [-10.295, 7.18, -10.98], [0.205, 1.408, -10.895], [-2.47, 1.921, -10.289], [-6.067, 6.035, -9.487], [-9.886, 10.028, -9.33], [-2.016, 3.913, -8.825], [-5.999, 8.208, -8.569], [1.914, 4.166, -8.481], [-2.045, 7.938, -8.452], [-9.945, 7.877, -8.347], [-4.059, 4.012, -7.137], [-0.199, 3.99, -7.157], [-4.034, 8.027, -7.088], [-0.026, 0.044, -7.02], [-7.803, 7.962, -7.013], [-0.011, 2.043, -5.675], [-8.015, 5.997, -5.626], [-8.029, 10.024, -5.682], [-0.007, 5.993, -5.72], [-3.994, 5.996, -5.689], [-6.011, 10.018, -4.25], [-2.004, 6.011, -4.25], [-6.011, 6.011, -4.25], [2.004, 2.004, -4.25], [-2.004, 2.004, -4.25], [-10.018, 8.014, -2.834], [-2.004, 8.014, -2.834], [-6.011, 8.014, -2.834], [2.004, 4.007, -2.834], [-2.004, 4.007, -2.834], [-4.007, 8.014, -1.417], [0.0, 4.007, -1.417], [-4.007, 4.007, -1.417], [-8.014, 8.014, -1.417], [0.0, 0.0, -1.417], [-8.014, 6.011, 0.0], [0.0, 6.011, 0.0], [-4.007, 6.011, 0.0], [-8.014, 10.018, 0.0], [0.0, 2.004, 0.0], [-2.004, 6.011, 1.417], [2.004, 2.004, 1.417], [-2.004, 2.004, 1.417], [-6.011, 6.011, 1.417], [-6.011, 10.018, 1.417], [-2.004, 8.014, 2.834], [2.004, 4.007, 2.834], [-2.004, 4.007, 2.834], [-6.011, 8.014, 2.834], [-10.018, 8.014, 2.834], [0.0, 4.007, 4.25], [-8.014, 8.014, 4.25], [0.0, 0.0, 4.25], [-4.007, 4.007, 4.25], [-4.007, 8.014, 4.25], [-0.012, 6.01, 5.653], [-7.99, 10.013, 5.662], [-0.003, 2.002, 5.646], [-4.015, 6.01, 5.652], [-8.007, 6.021, 5.657], [-2.015, 1.849, 7.052], [-10.016, 10.012, 7.075], [-2.015, 6.163, 7.064], [-6.011, 6.035, 7.111], [-5.978, 10.026, 7.129], [-2.01, 3.996, 8.357], [-10.206, 8.05, 8.543], [2.189, 3.949, 8.54], [-2.208, 8.07, 8.559], [-5.767, 8.004, 8.558], [-7.985, 8.181, 9.051], [-4.092, 4.016, 9.525], [0.073, 3.912, 9.537], [-0.052, 5.967, 10.968], [-7.746, 10.09, 11.169], [-8.496, 6.072, 11.503], [-4.17, 5.568, 11.711], [0.028, 2.282, 11.646], [-9.089, 8.536, 12.716], [-3.562, 7.88, 12.958], [-6.424, 6.741, 12.964], [3.679, 3.9, 12.913], [-1.699, 5.428, 12.975], [-2.362, 2.178, 12.988], [-6.07, 9.698, 13.831], [-4.591, 4.431, 14.296], [0.675, 3.014, 14.255], [-8.729, 10.302, 14.929], [-10.652, 8.258, 14.935], [0.018, 5.762, 15.014], [-1.975, 3.787, 15.071], [-7.29, 5.227, 15.185], [-5.281, 7.256, 15.221], [-8.006, 7.756, 15.632], [-2.621, 6.489, 15.82], [-1.307, 1.027, 15.798], [-5.672, 5.501, 17.354], [-0.378, 4.13, 17.324], [-7.209, 10.871, 17.256], [-4.825, 8.664, 17.395], [-3.483, 3.258, 17.349], [1.752, 1.89, 17.252], [-2.627, 6.373, 18.884], [-1.306, 1.03, 18.799], [-8.01, 7.711, 18.764], [-5.359, 7.088, 19.6], [0.021, 5.713, 19.577], [-10.615, 8.3, 19.544], [-7.333, 5.068, 19.59], [-1.97, 3.708, 19.565], [-8.615, 10.302, 19.533], [-6.011, 9.716, 20.281], [-4.618, 4.351, 20.315], [0.709, 3.001, 20.232], [-3.752, 7.406, 21.79], [-2.38, 2.111, 21.784], [-9.129, 8.824, 21.769], [-6.888, 6.54, 21.825], [-1.485, 5.212, 21.811], [3.776, 3.938, 21.746], [-4.675, 4.336, 23.374], [0.704, 3.021, 23.29], [-6.037, 9.644, 23.441], [-7.397, 4.913, 24.012], [-2.02, 3.726, 24.067], [-8.657, 10.377, 24.026], [-5.333, 6.947, 24.029], [-0.002, 5.731, 24.104], [-10.664, 8.314, 23.962]]}}, {"contact_face": "(110)", "contact_strains_percent": [6.3, -3.0], "area_angstrom2": 80.3, "formula": "Rh12Se46Zn38Zr36", "electron_barrier_eV": 0.7, "hole_barrier_eV": 1.59, "interface_energy_J_per_m2": -0.37, "rough_electron_barriers_at_the_semiconductors_upper_and_lower_faces_from_the_field_in_its_middle_eV": [0.86, 0.55], "k_mesh": [6, 2, 1], "largest_force_eV_per_angstrom": 0.077, "relaxation_settled": true, "thickest_mixed_layer_angstrom": 2.4, "contact_atoms": 48, "contact_atoms_over_3.6_angstrom_from_the_semiconductors": 27, "structure_from_the_learned_potential": {"lattice_angstrom": [[4.007, 4.007, 0.0], [-12.022, 8.015, 0.0], [-0.905, 2.016, 36.28]], "species": ["Zr", "Zr", "Zr", "Zr", "Zr", "Zr", "Zr", "Zr", "Zr", "Se", "Zr", "Zr", "Se", "Se", "Se", "Se", "Zn", "Zn", "Zr", "Zn", "Zn", "Se", "Se", "Se", "Se", "Se", "Zn", "Zn", "Zn", "Zn", "Zn", "Se", "Se", "Se", "Se", "Se", "Zn", "Zn", "Zn", "Zn", "Zn", "Se", "Se", "Se", "Se", "Se", "Zn", "Zn", "Zn", "Zn", "Zn", "Se", "Se", "Se", "Se", "Se", "Zn", "Zn", "Zn", "Zn", "Zn", "Se", "Se", "Se", "Se", "Se", "Zn", "Zn", "Zn", "Zn", "Zn", "Se", "Se", "Se", "Se", "Se", "Zn", "Zn", "Zn", "Zn", "Zn", "Se", "Se", "Se", "Se", "Se", "Zn", "Zn", "Zn", "Zr", "Se", "Se", "Se", "Zr", "Se", "Se", "Zr", "Se", "Zn", "Zr", "Zr", "Zr", "Zr", "Zr", "Zr", "Zr", "Zr", "Zr", "Rh", "Rh", "Rh", "Rh", "Rh", "Rh", "Zr", "Zr", "Zr", "Zr", "Zr", "Zr", "Zr", "Zr", "Zr", "Zr", "Zr", "Zr", "Rh", "Rh", "Rh", "Rh", "Rh", "Rh"], "cartesian_positions_angstrom": [[-7.718, 9.048, -14.913], [-1.115, 2.325, -14.968], [-2.375, 7.748, -14.667], [-0.314, 5.408, -13.67], [2.135, 3.192, -13.729], [-8.74, 5.878, -13.406], [-10.875, 8.225, -13.506], [-3.326, 4.538, -13.337], [-5.516, 6.825, -13.292], [-0.247, 2.883, -12.4], [-7.955, 9.062, -12.043], [-2.198, 7.945, -11.551], [0.11, 6.508, -11.356], [3.434, 3.657, -11.386], [-3.949, 5.929, -11.082], [-7.315, 6.473, -11.141], [-9.974, 7.17, -11.054], [-5.368, 8.617, -10.934], [1.503, 1.995, -10.541], [-2.484, 2.075, -9.414], [-5.596, 6.018, -9.128], [-10.074, 8.086, -8.661], [-1.969, 7.809, -8.538], [-1.972, 4.17, -8.529], [1.819, 3.903, -8.487], [-5.84, 8.246, -8.441], [-8.03, 8.068, -7.194], [3.946, 3.975, -7.166], [-3.908, 3.974, -7.086], [-3.865, 8.05, -6.994], [-0.14, 3.949, -6.984], [-0.009, 1.921, -5.672], [-7.992, 6.093, -5.701], [-8.023, 10.019, -5.72], [-0.0, 5.999, -5.649], [-4.012, 6.002, -5.669], [-6.011, 10.018, -4.25], [-2.004, 6.011, -4.25], [-6.011, 6.011, -4.25], [2.004, 2.004, -4.25], [-2.004, 2.004, -4.25], [-10.018, 8.014, -2.834], [-2.004, 8.014, -2.834], [-6.011, 8.014, -2.834], [2.004, 4.007, -2.834], [-2.004, 4.007, -2.834], [-4.007, 8.014, -1.417], [0.0, 4.007, -1.417], [-4.007, 4.007, -1.417], [-8.014, 8.014, -1.417], [0.0, 0.0, -1.417], [-8.014, 6.011, 0.0], [0.0, 6.011, 0.0], [-4.007, 6.011, 0.0], [-8.014, 10.018, 0.0], [0.0, 2.004, 0.0], [-2.004, 6.011, 1.417], [2.004, 2.004, 1.417], [-2.004, 2.004, 1.417], [-6.011, 6.011, 1.417], [-6.011, 10.018, 1.417], [-2.004, 8.014, 2.834], [2.004, 4.007, 2.834], [-2.004, 4.007, 2.834], [-6.011, 8.014, 2.834], [-10.018, 8.014, 2.834], [0.0, 4.007, 4.25], [-8.014, 8.014, 4.25], [0.0, 0.0, 4.25], [-4.007, 4.007, 4.25], [-4.007, 8.014, 4.25], [0.093, 6.001, 5.748], [-8.157, 10.004, 5.609], [-0.024, 2.035, 5.742], [-3.941, 6.006, 5.638], [-8.016, 6.018, 5.648], [-6.135, 9.933, 6.86], [-5.939, 6.049, 6.992], [-1.946, 5.906, 7.089], [1.967, 2.169, 7.184], [-1.943, 1.992, 7.34], [-10.252, 7.904, 8.278], [-2.089, 8.032, 8.331], [-5.969, 8.07, 8.416], [-1.915, 4.096, 8.736], [2.191, 3.992, 8.799], [-8.143, 7.259, 9.149], [-4.143, 4.237, 9.604], [-3.881, 8.801, 9.867], [-11.752, 7.956, 10.558], [-4.248, 6.385, 11.014], [-9.105, 9.147, 11.144], [-0.6, 2.263, 11.461], [-6.994, 7.207, 11.625], [-0.136, 6.366, 11.434], [-5.887, 10.055, 11.752], [-2.122, 4.44, 11.852], [-6.758, 4.808, 12.743], [3.15, 2.861, 12.907], [1.484, 5.354, 13.471], [-9.424, 8.056, 13.799], [-4.158, 6.538, 13.78], [-4.934, 3.289, 13.858], [0.402, 2.367, 13.916], [-6.496, 8.921, 14.136], [-1.969, 4.401, 14.957], [-7.228, 5.827, 15.164], [-8.572, 11.101, 15.479], [0.81, 3.802, 16.031], [-5.84, 10.446, 16.116], [-4.642, 5.07, 16.089], [-10.634, 9.079, 16.112], [-5.186, 7.752, 16.13], [0.1, 6.385, 16.016], [-1.251, 1.852, 16.646], [-7.973, 8.39, 16.914], [-2.604, 7.046, 16.716], [1.915, 2.616, 18.322], [-4.787, 9.278, 18.394], [-3.464, 3.977, 18.234], [-11.091, 7.497, 18.378], [-5.802, 6.192, 18.373], [-0.478, 4.842, 18.204], [-7.908, 8.367, 19.986], [-2.703, 7.072, 19.859], [-1.244, 1.726, 19.762], [-10.613, 9.068, 20.522], [-5.274, 7.714, 20.666], [0.029, 6.408, 20.363], [-5.906, 10.381, 20.604], [-4.637, 5.044, 20.604], [0.692, 3.736, 20.394]]}, "structure_relaxed_in_r2scan": {"lattice_angstrom": [[4.007, 4.007, 0.0], [-12.022, 8.015, 0.0], [-0.983, 1.989, 36.196]], "species": ["Zr", "Zr", "Zr", "Zr", "Zr", "Zr", "Zr", "Zr", "Zr", "Se", "Zr", "Zr", "Se", "Se", "Se", "Se", "Zn", "Zn", "Zr", "Zn", "Zn", "Se", "Se", "Se", "Se", "Se", "Zn", "Zn", "Zn", "Zn", "Zn", "Se", "Se", "Se", "Se", "Se", "Zn", "Zn", "Zn", "Zn", "Zn", "Se", "Se", "Se", "Se", "Se", "Zn", "Zn", "Zn", "Zn", "Zn", "Se", "Se", "Se", "Se", "Se", "Zn", "Zn", "Zn", "Zn", "Zn", "Se", "Se", "Se", "Se", "Se", "Zn", "Zn", "Zn", "Zn", "Zn", "Se", "Se", "Se", "Se", "Se", "Zn", "Zn", "Zn", "Zn", "Zn", "Se", "Se", "Se", "Se", "Se", "Zn", "Zn", "Zn", "Zr", "Se", "Se", "Se", "Zr", "Se", "Se", "Zr", "Se", "Zn", "Zr", "Zr", "Zr", "Zr", "Zr", "Zr", "Zr", "Zr", "Zr", "Rh", "Rh", "Rh", "Rh", "Rh", "Rh", "Zr", "Zr", "Zr", "Zr", "Zr", "Zr", "Zr", "Zr", "Zr", "Zr", "Zr", "Zr", "Rh", "Rh", "Rh", "Rh", "Rh", "Rh"], "cartesian_positions_angstrom": [[-7.7, 9.064, -14.919], [-1.163, 2.292, -14.978], [-2.407, 7.732, -14.598], [-0.404, 5.374, -13.689], [2.163, 3.212, -13.767], [-8.653, 5.864, -13.403], [-10.868, 8.23, -13.558], [-3.372, 4.447, -13.348], [-5.519, 6.817, -13.253], [-0.193, 2.822, -12.44], [-7.931, 9.084, -12.034], [-2.272, 7.914, -11.534], [0.025, 6.44, -11.335], [3.448, 3.665, -11.397], [-3.933, 5.847, -11.071], [-7.304, 6.505, -11.08], [-9.97, 7.19, -11.046], [-5.343, 8.683, -10.891], [1.532, 2.038, -10.547], [-2.498, 2.073, -9.451], [-5.574, 6.011, -9.136], [-10.064, 8.102, -8.665], [-1.987, 7.801, -8.531], [-1.977, 4.155, -8.516], [1.833, 3.916, -8.472], [-5.846, 8.239, -8.428], [-8.033, 8.073, -7.201], [3.966, 3.99, -7.175], [-3.925, 3.969, -7.098], [-3.87, 8.062, -6.985], [-0.141, 3.943, -6.982], [-0.01, 1.925, -5.655], [-7.997, 6.105, -5.684], [-8.02, 10.026, -5.713], [-0.002, 6.0, -5.642], [-4.009, 5.999, -5.661], [-6.011, 10.018, -4.25], [-2.004, 6.011, -4.25], [-6.011, 6.011, -4.25], [2.004, 2.004, -4.25], [-2.004, 2.004, -4.25], [-10.018, 8.014, -2.834], [-2.004, 8.014, -2.834], [-6.011, 8.014, -2.834], [2.004, 4.007, -2.834], [-2.004, 4.007, -2.834], [-4.007, 8.014, -1.417], [0.0, 4.007, -1.417], [-4.007, 4.007, -1.417], [-8.014, 8.014, -1.417], [0.0, 0.0, -1.417], [-8.014, 6.011, 0.0], [0.0, 6.011, 0.0], [-4.007, 6.011, 0.0], [-8.014, 10.018, 0.0], [0.0, 2.004, 0.0], [-2.004, 6.011, 1.417], [2.004, 2.004, 1.417], [-2.004, 2.004, 1.417], [-6.011, 6.011, 1.417], [-6.011, 10.018, 1.417], [-2.004, 8.014, 2.834], [2.004, 4.007, 2.834], [-2.004, 4.007, 2.834], [-6.011, 8.014, 2.834], [-10.018, 8.014, 2.834], [0.0, 4.007, 4.25], [-8.014, 8.014, 4.25], [0.0, 0.0, 4.25], [-4.007, 4.007, 4.25], [-4.007, 8.014, 4.25], [0.102, 5.996, 5.733], [-8.142, 10.003, 5.599], [-0.029, 2.031, 5.73], [-3.94, 6.008, 5.632], [-8.012, 6.018, 5.647], [-6.132, 9.903, 6.883], [-5.927, 6.057, 7.015], [-1.936, 5.886, 7.083], [1.977, 2.165, 7.168], [-1.941, 1.976, 7.356], [-10.234, 7.91, 8.256], [-2.064, 8.017, 8.306], [-5.966, 8.064, 8.463], [-1.898, 4.084, 8.729], [2.168, 3.967, 8.794], [-8.16, 7.156, 9.154], [-4.131, 4.235, 9.599], [-3.814, 8.744, 9.911], [-11.758, 7.94, 10.507], [-4.213, 6.348, 11.013], [-9.057, 9.166, 11.096], [-0.577, 2.219, 11.437], [-6.971, 7.273, 11.603], [-0.106, 6.378, 11.439], [-5.863, 10.12, 11.757], [-2.061, 4.46, 11.836], [-6.783, 4.836, 12.743], [3.121, 2.843, 12.88], [1.541, 5.368, 13.478], [-9.355, 8.127, 13.85], [-4.119, 6.547, 13.76], [-4.942, 3.294, 13.874], [0.383, 2.446, 13.94], [-6.44, 8.961, 14.139], [-1.994, 4.425, 14.933], [-7.206, 5.843, 15.148], [-8.541, 11.131, 15.448], [0.782, 3.813, 16.057], [-5.774, 10.486, 16.143], [-4.654, 5.089, 16.022], [-10.586, 9.11, 16.117], [-5.176, 7.763, 16.076], [0.055, 6.387, 15.985], [-1.273, 1.864, 16.588], [-7.927, 8.448, 16.935], [-2.622, 7.07, 16.703], [1.958, 2.655, 18.273], [-4.787, 9.283, 18.381], [-3.512, 3.964, 18.192], [-11.095, 7.522, 18.361], [-5.847, 6.212, 18.332], [-0.599, 4.823, 18.165], [-7.922, 8.346, 19.943], [-2.829, 7.016, 19.776], [-1.256, 1.713, 19.667], [-10.625, 9.063, 20.491], [-5.371, 7.719, 20.708], [-0.046, 6.393, 20.325], [-5.939, 10.371, 20.604], [-4.796, 5.008, 20.509], [0.648, 3.712, 20.318]]}}, {"contact_face": "(001)", "contact_strains_percent": [-2.4, -2.4], "area_angstrom2": 80.3, "formula": "Rh15Se45Zn38Zr32", "electron_barrier_eV": 1.05, "hole_barrier_eV": 1.24, "interface_energy_J_per_m2": -0.12, "k_mesh": [4, 4, 1], "largest_force_eV_per_angstrom": 0.062, "relaxation_settled": true, "thickest_mixed_layer_angstrom": 0.0, "contact_atoms": 47, "contact_atoms_over_3.6_angstrom_from_the_semiconductors": 26, "structure_from_the_learned_potential": {"lattice_angstrom": [[4.007, 8.015, 0.0], [-8.015, 4.007, 0.0], [-0.09, -2.031, 35.62]], "species": ["Rh", "Rh", "Rh", "Rh", "Zr", "Zr", "Zr", "Zr", "Zr", "Zr", "Zr", "Zr", "Rh", "Se", "Se", "Se", "Se", "Se", "Zn", "Zn", "Zn", "Zn", "Se", "Se", "Se", "Se", "Se", "Zn", "Zn", "Zn", "Zn", "Zn", "Se", "Se", "Se", "Se", "Se", "Zn", "Zn", "Zn", "Zn", "Zn", "Se", "Se", "Se", "Se", "Se", "Zn", "Zn", "Zn", "Zn", "Zn", "Se", "Se", "Se", "Se", "Se", "Zn", "Zn", "Zn", "Zn", "Zn", "Se", "Se", "Se", "Se", "Se", "Zn", "Zn", "Zn", "Zn", "Zn", "Se", "Se", "Se", "Se", "Se", "Zn", "Zn", "Zn", "Zn", "Zn", "Se", "Se", "Se", "Se", "Se", "Zn", "Zn", "Zn", "Zn", "Se", "Se", "Se", "Se", "Se", "Rh", "Rh", "Zr", "Zr", "Zr", "Zr", "Zr", "Zr", "Zr", "Zr", "Rh", "Rh", "Rh", "Rh", "Zr", "Zr", "Zr", "Zr", "Zr", "Zr", "Zr", "Zr", "Rh", "Rh", "Rh", "Rh", "Zr", "Zr", "Zr", "Zr", "Zr", "Zr", "Zr", "Zr"], "cartesian_positions_angstrom": [[-0.047, 2.031, -15.079], [2.054, 6.037, -14.955], [-3.955, 4.009, -14.85], [-1.967, 8.035, -14.854], [-1.648, 10.395, -13.495], [-2.282, 5.665, -13.477], [-5.654, 5.591, -13.458], [-4.272, 8.352, -13.435], [0.342, 7.728, -13.413], [0.47, 4.214, -13.439], [3.653, 7.868, -13.425], [-2.24, 2.482, -13.368], [2.035, 6.041, -12.124], [0.162, 2.018, -11.711], [0.081, 9.713, -11.463], [-3.579, 10.14, -11.465], [-0.368, 5.929, -11.458], [-4.02, 6.362, -11.396], [-6.141, 6.015, -9.899], [-1.735, 10.026, -9.751], [-2.112, 5.972, -9.598], [2.0, 6.057, -9.596], [-2.041, 3.843, -8.628], [2.014, 8.166, -8.598], [-5.966, 4.048, -8.499], [1.967, 3.959, -8.464], [-1.974, 8.045, -8.412], [3.928, 8.017, -7.126], [-0.148, 4.005, -7.105], [-3.894, 4.018, -7.094], [0.144, 7.998, -7.061], [-4.025, 8.025, -7.026], [-0.0, 10.025, -5.674], [-4.004, 6.005, -5.667], [-4.01, 10.042, -5.675], [-0.001, 1.999, -5.685], [-0.001, 5.993, -5.671], [2.004, 6.011, -4.25], [-2.004, 2.004, -4.25], [-2.004, 6.011, -4.25], [-2.004, 10.018, -4.25], [-6.011, 6.011, -4.25], [2.004, 8.014, -2.834], [-2.004, 4.007, -2.834], [-2.004, 8.014, -2.834], [-6.011, 4.007, -2.834], [-6.011, 8.014, -2.834], [-4.007, 8.014, -1.417], [0.0, 0.0, -1.417], [0.0, 4.007, -1.417], [0.0, 8.014, -1.417], [-4.007, 4.007, -1.417], [-4.007, 10.018, 0.0], [0.0, 2.004, 0.0], [0.0, 6.011, 0.0], [0.0, 10.018, 0.0], [-4.007, 6.011, 0.0], [-2.004, 6.011, 1.417], [-2.004, 10.018, 1.417], [-6.011, 6.011, 1.417], [2.004, 6.011, 1.417], [-2.004, 2.004, 1.417], [-2.004, 8.014, 2.834], [-6.011, 4.007, 2.834], [-6.011, 8.014, 2.834], [2.004, 8.014, 2.834], [-2.004, 4.007, 2.834], [0.0, 4.007, 4.25], [0.0, 8.014, 4.25], [-4.007, 4.007, 4.25], [-4.007, 8.014, 4.25], [0.0, 0.0, 4.25], [-0.024, 6.009, 5.673], [-0.008, 10.014, 5.67], [-4.004, 6.014, 5.677], [-4.003, 10.015, 5.677], [0.01, 2.008, 5.675], [-2.002, 2.039, 7.04], [1.984, 5.9, 7.06], [-6.004, 6.116, 7.096], [-2.0, 9.87, 7.1], [-2.01, 6.14, 7.113], [-5.976, 3.969, 8.428], [2.002, 8.017, 8.435], [-2.074, 4.044, 8.512], [-5.854, 8.023, 8.571], [-2.134, 8.01, 8.653], [0.063, 4.066, 9.593], [-3.984, 11.864, 9.69], [-0.037, 8.099, 9.722], [-4.061, 3.952, 9.9], [0.345, 6.088, 11.344], [-4.485, 5.905, 11.431], [-3.986, 9.62, 11.447], [-0.146, 2.392, 11.478], [-0.03, 9.996, 11.577], [-2.056, 6.002, 12.137], [3.958, 8.012, 12.163], [-2.274, 10.402, 13.433], [-0.48, 7.779, 13.448], [-3.735, 7.69, 13.432], [-1.859, 1.602, 13.457], [2.254, 6.32, 13.431], [-3.659, 4.22, 13.482], [-6.371, 5.679, 13.47], [-0.397, 4.335, 13.474], [1.95, 4.006, 14.869], [-2.071, 6.003, 14.951], [3.941, 8.001, 14.951], [-0.056, 9.996, 15.111], [0.265, 2.317, 16.332], [-1.761, 8.332, 16.381], [1.613, 8.308, 16.374], [-4.386, 6.334, 16.335], [-5.741, 3.692, 16.369], [0.255, 5.667, 16.353], [-4.395, 9.684, 16.314], [-2.368, 3.667, 16.398], [3.946, 8.003, 17.763], [-2.059, 6.0, 17.846], [-0.071, 10.004, 17.91], [1.942, 3.995, 17.78], [-3.735, 4.331, 19.312], [2.253, 6.32, 19.242], [-2.412, 10.335, 19.28], [-0.363, 4.322, 19.315], [-1.727, 1.694, 19.27], [-3.75, 7.681, 19.287], [-0.393, 7.674, 19.297], [-6.368, 5.666, 19.264]]}, "structure_relaxed_in_r2scan": {"lattice_angstrom": [[4.007, 8.015, 0.0], [-8.015, 4.007, 0.0], [-0.081, -1.968, 35.719]], "species": ["Rh", "Rh", "Rh", "Rh", "Zr", "Zr", "Zr", "Zr", "Zr", "Zr", "Zr", "Zr", "Rh", "Se", "Se", "Se", "Se", "Se", "Zn", "Zn", "Zn", "Zn", "Se", "Se", "Se", "Se", "Se", "Zn", "Zn", "Zn", "Zn", "Zn", "Se", "Se", "Se", "Se", "Se", "Zn", "Zn", "Zn", "Zn", "Zn", "Se", "Se", "Se", "Se", "Se", "Zn", "Zn", "Zn", "Zn", "Zn", "Se", "Se", "Se", "Se", "Se", "Zn", "Zn", "Zn", "Zn", "Zn", "Se", "Se", "Se", "Se", "Se", "Zn", "Zn", "Zn", "Zn", "Zn", "Se", "Se", "Se", "Se", "Se", "Zn", "Zn", "Zn", "Zn", "Zn", "Se", "Se", "Se", "Se", "Se", "Zn", "Zn", "Zn", "Zn", "Se", "Se", "Se", "Se", "Se", "Rh", "Rh", "Zr", "Zr", "Zr", "Zr", "Zr", "Zr", "Zr", "Zr", "Rh", "Rh", "Rh", "Rh", "Zr", "Zr", "Zr", "Zr", "Zr", "Zr", "Zr", "Zr", "Rh", "Rh", "Rh", "Rh", "Zr", "Zr", "Zr", "Zr", "Zr", "Zr", "Zr", "Zr"], "cartesian_positions_angstrom": [[-0.121, 1.967, -15.077], [2.046, 6.05, -14.952], [-3.938, 3.971, -14.863], [-1.98, 8.019, -14.95], [-1.687, 10.374, -13.554], [-2.274, 5.679, -13.519], [-5.67, 5.577, -13.475], [-4.306, 8.334, -13.458], [0.34, 7.72, -13.43], [0.468, 4.201, -13.414], [3.625, 7.881, -13.417], [-2.244, 2.486, -13.37], [2.018, 6.033, -12.105], [0.19, 2.018, -11.669], [0.017, 9.71, -11.5], [-3.584, 10.107, -11.488], [-0.392, 5.955, -11.459], [-4.01, 6.331, -11.426], [-6.116, 6.04, -9.885], [-1.775, 10.019, -9.764], [-2.085, 5.983, -9.597], [2.011, 6.074, -9.619], [-2.039, 3.847, -8.616], [2.014, 8.182, -8.581], [-5.967, 4.049, -8.498], [1.973, 3.984, -8.439], [-1.975, 8.05, -8.392], [3.928, 8.022, -7.124], [-0.153, 4.009, -7.099], [-3.899, 4.019, -7.095], [0.155, 8.004, -7.052], [-4.025, 8.028, -7.009], [0.002, 10.03, -5.663], [-4.004, 6.005, -5.656], [-4.008, 10.05, -5.663], [-0.001, 2.003, -5.676], [0.0, 5.997, -5.661], [2.004, 6.011, -4.25], [-2.004, 2.004, -4.25], [-2.004, 6.011, -4.25], [-2.004, 10.018, -4.25], [-6.011, 6.011, -4.25], [2.004, 8.014, -2.834], [-2.004, 4.007, -2.834], [-2.004, 8.014, -2.834], [-6.011, 4.007, -2.834], [-6.011, 8.014, -2.834], [-4.007, 8.014, -1.417], [0.0, 0.0, -1.417], [0.0, 4.007, -1.417], [0.0, 8.014, -1.417], [-4.007, 4.007, -1.417], [-4.007, 10.018, 0.0], [0.0, 2.004, 0.0], [0.0, 6.011, 0.0], [0.0, 10.018, 0.0], [-4.007, 6.011, 0.0], [-2.004, 6.011, 1.417], [-2.004, 10.018, 1.417], [-6.011, 6.011, 1.417], [2.004, 6.011, 1.417], [-2.004, 2.004, 1.417], [-2.004, 8.014, 2.834], [-6.011, 4.007, 2.834], [-6.011, 8.014, 2.834], [2.004, 8.014, 2.834], [-2.004, 4.007, 2.834], [0.0, 4.007, 4.25], [0.0, 8.014, 4.25], [-4.007, 4.007, 4.25], [-4.007, 8.014, 4.25], [0.0, 0.0, 4.25], [-0.023, 6.007, 5.664], [-0.012, 10.015, 5.658], [-3.994, 6.014, 5.663], [-4.002, 10.013, 5.663], [0.014, 2.01, 5.663], [-2.005, 2.042, 7.022], [1.984, 5.885, 7.048], [-5.995, 6.116, 7.079], [-2.002, 9.861, 7.095], [-2.006, 6.141, 7.112], [-5.975, 3.972, 8.396], [2.001, 8.012, 8.395], [-2.065, 4.041, 8.5], [-5.836, 8.014, 8.556], [-2.132, 8.005, 8.641], [0.078, 4.028, 9.588], [-3.986, 11.887, 9.673], [-0.026, 8.09, 9.712], [-4.067, 3.943, 9.895], [0.339, 6.068, 11.321], [-4.485, 5.876, 11.454], [-4.011, 9.594, 11.46], [-0.107, 2.393, 11.491], [-0.043, 9.98, 11.536], [-2.059, 5.978, 12.136], [3.956, 8.0, 12.104], [-2.266, 10.404, 13.424], [-0.508, 7.773, 13.415], [-3.726, 7.696, 13.462], [-1.879, 1.56, 13.424], [2.241, 6.314, 13.439], [-3.654, 4.18, 13.479], [-6.368, 5.646, 13.505], [-0.419, 4.311, 13.48], [1.919, 3.992, 14.949], [-2.078, 5.977, 14.943], [3.928, 8.006, 14.936], [-0.034, 9.992, 15.094], [0.291, 2.313, 16.394], [-1.74, 8.323, 16.405], [1.623, 8.335, 16.412], [-4.387, 6.363, 16.389], [-5.751, 3.672, 16.429], [0.239, 5.647, 16.364], [-4.419, 9.676, 16.335], [-2.437, 3.696, 16.459], [3.93, 7.995, 17.8], [-2.036, 6.017, 17.863], [-0.073, 9.996, 17.953], [1.916, 4.017, 17.85], [-3.754, 4.366, 19.356], [2.297, 6.308, 19.266], [-2.412, 10.372, 19.324], [-0.369, 4.354, 19.387], [-1.735, 1.714, 19.311], [-3.786, 7.651, 19.332], [-0.416, 7.695, 19.332], [-6.421, 5.679, 19.344]]}}], "notes_on_the_results": {"notes": ["in cells 1, 2 and 3 the two interfaces together are rich in the semiconductor's anions, as the search could choose among a face's endings and add atoms; a real contact with fewer to draw on could have another barrier", "in 1 of its 3 cells the two crystals have mixed, so the interface isn't abrupt: the barrier there is that of the mixed layer found, and not of the contact's own crystal and face, and the interface energy includes the heat of that reaction, as far as this thin cell and short search let it go", "the search could add or remove atoms at the chemical potentials given, as if from a reservoir, and the interface energy includes what that gained; had the two crystals been their only source, with pure elements left over, the same cells would give 0.75 J/m², or less if those elements reacted in turn", "the calculated gap is 0.2 to 0.4 eV narrower than the measured one"]}, "run_times": ["structure search with the learned potential PET-MAD, 3 runs (130 to 143 atoms): 484 to 684 s each on 16 vCPUs (AMD EPYC).", "r²SCAN relaxation in our DFT code, 3 runs (130 to 143 atoms): 352 to 421 s each on 16 vCPUs (AMD EPYC, Intel Xeon).", "r²SCAN single point in our DFT code (143 atoms): 259 s on 60 vCPUs (AMD EPYC).", "r²SCAN single point in our DFT code (132 atoms): 190 s on 16 vCPUs (AMD EPYC).", "r²SCAN single point in our DFT code (130 atoms): 139 s on 60 vCPUs (Intel Xeon)."]}